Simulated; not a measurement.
{"material": "Mo(110) on PbF₂(111) (fluorite structure)", "family": "metal films on oxides and halides", "design": {"metal": "Mo(110)", "substrate": "PbF2(111)"}, "interface": "Mo(110) on PbF₂(111) (fluorite structure)", "metal_structure": "bcc", "model": "A clean film on a clean face, at 0 K. It is strained to a common cell with at least six of its atoms to a layer, and never to a smaller one or a multiple of that, even where the two lattices match, so it usually meets the face at many different sites. The work of adhesion is the work to part them, or twice the metal's surface energy if that is less. The contact angle follows from it by the Young–Dupré equation.", "method": "r²SCAN+rVV10 with PAW at 450 eV, in the DFT code. The learned potential PET-MAD searched for the face's reconstruction and the film's placing, and DFT relaxed the lowest that it found, with the ceramic's lower half held and the film's outer layers rigid. There is no dipole correction. Each material's crystal and surface energy, and an insulator's band edges, were calculated once beforehand, and aren't among this design's timed runs.", "check_against_measurements": {"summary": "The work of adhesion was compared with published wetting, mostly read at second hand (Harding 1970, Ogino 1973, Li 1992, Gladkikh 2015, and others). Nearly all is of liquid drops, whose works were divided by 0.78, the median ratio of the liquids' measured tensions to the calculated surface energies. On 46 pairs, changes were 0.73 J/m² off, against 0.84 for predicting none, but changes of substrate alone were no better than predicting none, and Fe, Co and Ni on silica came out about 1 J/m² too low. So the least change is supported only for a change of metal. A single contact angle, fitted to all pairs, does better, at 0.60. Pairs that reacted in the laboratory were left out, though some are allowed here, such as Ti on MgO. The angle was not scored, and the height and the barrier are unchecked. Three pairs that were found later, on Y₂O₃ and BaTiO₃, were missed by 0.4 to 0.6 J/m², and leave those figures nearly as they are. Only 16 of the listed crystals were compared, so the rest are unchecked, as are films of Sb, Bi and compounds.", "properties": {"work of adhesion": {"bar": "missed, with an error in a change of 0.73 J/m² where at most 0.45 was allowed, and 73% of signs right where 80% were needed", "least_change_taken_as_resolved": "0.8 J/m²"}}, "failed": {"a work of adhesion's change between two substrates": "an error in a change of 0.68 J/m², against a bar of 0.45 and 0.60 for predicting no change"}}, "warnings": ["There is no spin–orbit coupling, which weakens the bonds of metallic bismuth, and lowers the conduction edge of a compound of lead or bismuth."], "work_of_adhesion_J_per_m2": 1.09, "work_to_part_J_per_m2": 1.09, "work_to_part_before_sides_relax_J_per_m2": 1.71, "work_to_part_by_PET_MAD_J_per_m2": 0.54, "given_back_as_sides_relax_J_per_m2": {"film": 0.11, "ceramic": 0.51}, "contact_angle_degrees": 133, "metal_surface_energy_J_per_m2": 3.37, "ceramic_surface_energy_mean_of_both_faces_J_per_m2": 0.38, "first_layer_above_highest_ceramic_atom_angstrom": 1.64, "first_layer_to_nearest_ceramic_atom": {"Mo–F": {"least_angstrom": 2.17, "mean_angstrom": 2.51, "film_atoms": 13, "film_atoms_near_the_least": 9, "near_means_within_angstrom": 0.35}, "Mo–Pb": {"least_angstrom": 2.98, "mean_angstrom": 3.42, "film_atoms": 13, "film_atoms_near_the_least": 5, "near_means_within_angstrom": 0.35}}, "in_the_top_angstrom_of_a_cell_of_the_bare_face": "1 F and 1 Pb", "area_angstrom2": 90.2, "film_principal_strains": [0.0306, -0.037], "angle_as_laid_between_film_shortest_in_plane_bond_and_face_shortest_repeat_degrees": 12.2, "k_mesh": [3, 3, 1], "electron_barrier_with_HSE06_edges_eV": 2.11, "ceramic_HSE06_gap_on_its_mesh_eV": 5.75, "barrier_range_over_the_middle_atoms_eV": 0.62, "barrier_definition": "The bulk's HSE06 conduction edge, lined up on the electrostatic potential at the slab's middle atoms, less the slab's r²SCAN+rVV10 Fermi level. The range is the span of those atoms' line-ups. That span is between single sites of a thin, relaxed slab, and isn't the mean's error. In 173 test designs the innermost atoms alone moved the mean by at most about 0.25 eV.", "bulk_HSE06_and_r2SCAN_edges_seconds_on_16_CPUs": 18, "crystals": ["PbF₂ is indexed in Fm-3m, with a = 5.891 Å, as DFT relaxed it. It started from the Crystallography Open Database's entry 9014557, which PET-MAD relaxed first."], "structure_relaxed_by_PET_MAD": {"cell_angstrom": [[-4.165, 7.215, 0.0], [-8.331, -7.215, 0.0], [0.0, 0.0, 28.319]], "elements": ["F", "F", "F", "F", "F", "F", "Pb", "Pb", "Pb", "Pb", "Pb", "Pb", "F", "F", "F", "F", "F", "F", "F", "F", "F", "F", "F", "F", "Pb", "Pb", "Pb", "Pb", "Pb", "Pb", "F", "F", "F", "F", "F", "F", "F", "F", "F", "F", "F", "F", "Pb", "Pb", "Pb", "Pb", "Pb", "Pb", "F", "F", "F", "F", "F", "F", "Mo", "Mo", "Mo", "Mo", "Mo", "Mo", "Mo", "Mo", "Mo", "Mo", "Mo", "Mo", "Mo", "Mo", "Mo", "Mo", "Mo", "Mo", "Mo", "Mo", "Mo", "Mo", "Mo", "Mo", "Mo", "Mo", "Mo", "Mo", "Mo", "Mo", "Mo", "Mo", "Mo", "Mo", "Mo", "Mo", "Mo", "Mo", "Mo", "Mo", "Mo", "Mo", "Mo", "Mo", "Mo", "Mo", "Mo", "Mo", "Mo", "Mo", "Mo", "Mo"], "positions_angstrom": [[-4.167, 2.404, 5.5], [-10.415, -1.204, 5.5], [-2.084, -1.204, 5.5], [-8.332, -4.811, 5.5], [-6.25, -1.204, 5.5], [-8.332, 2.404, 5.5], [-6.252, 1.2, 6.155], [-4.17, 4.807, 6.155], [-4.17, -2.408, 6.155], [-2.087, 1.2, 6.155], [-8.335, -2.408, 6.155], [-10.418, 1.2, 6.155], [-8.332, -0.001, 7.05], [-6.249, 3.606, 7.05], [-6.249, -3.608, 7.05], [-4.167, -0.001, 7.05], [-2.084, 3.606, 7.05], [-4.166, 7.213, 7.05], [-6.25, 1.201, 8.611], [-4.167, 4.808, 8.611], [-4.167, -2.406, 8.611], [-2.085, 1.201, 8.611], [-8.333, -2.406, 8.611], [-10.416, 1.201, 8.611], [-8.331, 0.0, 9.525], [-6.248, 3.607, 9.525], [-6.248, -3.607, 9.525], [-4.165, 0.0, 9.525], [-2.083, 3.607, 9.525], [0.0, 0.0, 9.525], [-4.165, 2.394, 10.425], [-10.373, -1.171, 10.429], [-2.126, -1.252, 10.405], [-8.338, -4.796, 10.289], [-6.25, -1.206, 10.294], [-8.32, 2.428, 10.554], [-8.338, -0.006, 12.299], [-6.103, 3.516, 12.287], [-6.255, -3.626, 12.354], [-4.095, 0.036, 12.359], [-2.227, 3.746, 12.241], [-4.2, 7.189, 12.135], [-4.114, 2.396, 13.046], [-10.37, -1.135, 12.952], [-2.104, -1.272, 12.94], [-8.382, -4.816, 13.074], [-6.248, -1.277, 13.226], [-8.346, 2.372, 13.055], [-6.008, 1.317, 14.314], [-4.143, 5.76, 14.478], [-4.108, -2.484, 13.84], [-2.112, 0.824, 14.368], [-8.491, -2.532, 14.007], [-10.515, 1.352, 13.834], [-11.472, -3.956, 16.306], [-13.971, -4.53, 16.106], [-6.041, -0.089, 16.148], [-8.629, -0.562, 16.248], [-11.147, -1.05, 16.209], [-13.75, -1.959, 16.168], [-16.228, -2.272, 15.995], [-8.265, 2.122, 16.34], [-10.846, 1.573, 16.001], [-13.36, 1.292, 16.139], [-11.758, -6.876, 16.173], [-10.54, 4.457, 16.295], [-8.956, -3.359, 16.055], [-10.337, -5.056, 18.336], [-12.908, -5.637, 18.329], [-4.888, -1.18, 18.356], [-7.474, -1.73, 18.346], [-10.034, -2.272, 18.341], [-12.6, -2.842, 18.352], [-15.149, -3.398, 18.356], [-7.124, 1.04, 18.365], [-9.72, 0.492, 18.379], [-12.27, -0.039, 18.302], [-14.841, -0.63, 18.284], [-9.394, 3.268, 18.311], [-11.956, 2.718, 18.351], [-11.471, -3.951, 20.596], [-14.035, -4.506, 20.596], [-6.024, -0.066, 20.596], [-8.588, -0.621, 20.596], [-11.151, -1.176, 20.596], [-13.714, -1.731, 20.596], [-16.278, -2.286, 20.596], [-8.267, 2.154, 20.596], [-10.831, 1.599, 20.596], [-13.394, 1.044, 20.596], [-11.792, -6.726, 20.596], [-10.51, 4.374, 20.596], [-8.908, -3.396, 20.596], [-10.35, -5.061, 22.819], [-12.913, -5.616, 22.819], [-4.903, -1.176, 22.819], [-7.466, -1.731, 22.819], [-10.03, -2.286, 22.819], [-12.593, -2.841, 22.819], [-15.156, -3.396, 22.819], [-7.146, 1.044, 22.819], [-9.709, 0.489, 22.819], [-12.272, -0.066, 22.819], [-14.836, -0.621, 22.819], [-9.389, 3.264, 22.819], [-11.952, 2.709, 22.819]]}, "structure_relaxed_by_DFT": {"cell_angstrom": [[-4.165, 7.215, 0.0], [-8.331, -7.215, 0.0], [0.0, 0.0, 28.319]], "elements": ["F", "F", "F", "F", "F", "F", "Pb", "Pb", "Pb", "Pb", "Pb", "Pb", "F", "F", "F", "F", "F", "F", "F", "F", "F", "F", "F", "F", "Pb", "Pb", "Pb", "Pb", "Pb", "Pb", "F", "F", "F", "F", "F", "F", "F", "F", "F", "F", "F", "F", "Pb", "Pb", "Pb", "Pb", "Pb", "Pb", "F", "F", "F", "F", "F", "F", "Mo", "Mo", "Mo", "Mo", "Mo", "Mo", "Mo", "Mo", "Mo", "Mo", "Mo", "Mo", "Mo", "Mo", "Mo", "Mo", "Mo", "Mo", "Mo", "Mo", "Mo", "Mo", "Mo", "Mo", "Mo", "Mo", "Mo", "Mo", "Mo", "Mo", "Mo", "Mo", "Mo", "Mo", "Mo", "Mo", "Mo", "Mo", "Mo", "Mo", "Mo", "Mo", "Mo", "Mo", "Mo", "Mo", "Mo", "Mo", "Mo", "Mo", "Mo", "Mo"], "positions_angstrom": [[-4.167, 2.404, 5.5], [-10.415, -1.204, 5.5], [-2.084, -1.204, 5.5], [-8.332, -4.811, 5.5], [-6.25, -1.204, 5.5], [-8.332, 2.404, 5.5], [-6.252, 1.2, 6.155], [-4.17, 4.807, 6.155], [-4.17, -2.408, 6.155], [-2.087, 1.2, 6.155], [-8.335, -2.408, 6.155], [-10.418, 1.2, 6.155], [-8.332, -0.001, 7.05], [-6.249, 3.606, 7.05], [-6.249, -3.608, 7.05], [-4.167, -0.001, 7.05], [-2.084, 3.606, 7.05], [-4.166, 7.213, 7.05], [-6.25, 1.201, 8.611], [-4.167, 4.808, 8.611], [-4.167, -2.406, 8.611], [-2.085, 1.201, 8.611], [-8.333, -2.406, 8.611], [-10.416, 1.201, 8.611], [-8.331, 0.0, 9.525], [-6.248, 3.607, 9.525], [-6.248, -3.607, 9.525], [-4.165, 0.0, 9.525], [-2.083, 3.607, 9.525], [0.0, 0.0, 9.525], [-4.144, 2.401, 10.224], [-10.407, -1.152, 10.404], [-2.091, -1.221, 10.367], [-8.339, -4.807, 10.363], [-6.24, -1.208, 10.334], [-8.346, 2.41, 10.264], [-8.336, -0.064, 12.264], [-6.014, 3.51, 12.252], [-6.402, -3.573, 12.328], [-4.069, -0.053, 12.247], [-2.143, 3.792, 12.101], [-4.213, 7.249, 12.044], [-4.014, 2.435, 13.108], [-10.356, -1.134, 12.927], [-2.09, -1.312, 12.838], [-8.412, -4.805, 12.894], [-6.219, -1.244, 13.08], [-8.345, 2.34, 13.245], [-5.942, 1.326, 14.166], [-4.18, 6.053, 14.422], [-4.102, -2.428, 13.735], [-2.094, 0.794, 14.257], [-8.458, -2.531, 13.95], [-10.636, 1.327, 13.742], [-11.45, -3.912, 16.15], [-13.96, -4.494, 15.981], [-6.015, -0.018, 16.057], [-8.57, -0.569, 16.103], [-11.11, -1.079, 16.124], [-13.72, -1.878, 16.079], [-16.224, -2.283, 15.914], [-8.255, 2.175, 16.219], [-10.766, 1.631, 15.917], [-13.35, 1.256, 16.079], [-11.728, -6.78, 16.082], [-10.489, 4.429, 16.181], [-8.936, -3.334, 15.958], [-10.292, -5.032, 18.232], [-12.886, -5.594, 18.229], [-4.849, -1.155, 18.243], [-7.436, -1.7, 18.239], [-9.983, -2.261, 18.249], [-12.573, -2.819, 18.242], [-15.127, -3.373, 18.265], [-7.088, 1.058, 18.269], [-9.691, 0.513, 18.259], [-12.232, -0.018, 18.218], [-14.82, -0.614, 18.2], [-9.369, 3.298, 18.246], [-11.914, 2.738, 18.256], [-11.437, -3.926, 20.479], [-14.0, -4.481, 20.479], [-5.99, -0.041, 20.479], [-8.553, -0.596, 20.479], [-11.117, -1.151, 20.479], [-13.68, -1.706, 20.479], [-16.243, -2.261, 20.479], [-8.233, 2.179, 20.479], [-10.796, 1.624, 20.479], [-13.36, 1.069, 20.479], [-11.758, -6.701, 20.479], [-10.476, 4.399, 20.479], [-8.874, -3.371, 20.479], [-10.316, -5.036, 22.702], [-12.879, -5.591, 22.702], [-4.869, -1.151, 22.702], [-7.432, -1.706, 22.702], [-9.995, -2.261, 22.702], [-12.559, -2.816, 22.702], [-15.122, -3.371, 22.702], [-7.112, 1.069, 22.702], [-9.675, 0.514, 22.702], [-12.238, -0.041, 22.702], [-14.802, -0.596, 22.702], [-9.354, 3.289, 22.702], [-11.918, 2.734, 22.702]]}, "notes_on_the_results": {"warnings": ["The ceramic's top, from which the height is taken, is at its highest F, and 0.87 Å above the bare face's. Of the atoms in its outer 1 Å, 6 of 6 F have risen by 0.18 to 0.87 Å and 3 of 6 Pb have risen by 0.19 to 0.35 Å. The rest have kept their heights within 0.1 Å.", "The ceramic itself would cleave for less than the work of adhesion, at 0.75 J/m²."]}, "run_times": ["search of a film's placings with PET-MAD (106 atoms): 89 s on 16 vCPUs (AMD EPYC).", "r²SCAN+rVV10 relaxation of a slab, 5 runs (52 to 106 atoms): 25 to 933 s each on 16 vCPUs (AMD EPYC, Intel Xeon).", "r²SCAN+rVV10 levels of a slab (106 atoms): 81 s on 16 vCPUs (AMD EPYC)."]}